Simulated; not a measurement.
{"formula": "PdBrCl", "space_group": "P2_1/c", "property": "one free layer's structure and bands, and the energy to peel it off the crystal", "method": {"name": "r²SCAN+rVV10, with HSE06 for the gap that is marked so", "program": "dft", "known_error": "In our tests its exfoliation energies lay within the wide scatter of measurements for three crystals and 35% under the one measurement for a fourth, the gaps of 11 monolayers were on average a fifth narrower than tunnelling spectra give on a substrate (which itself narrows them), and the ionisation energies of three dichalcogenides were within 0.15 eV of the usual values on a substrate, so that with the narrow gaps their affinities came out 0.4 to 0.6 eV too large, while wide-gap BN's ionisation energy was 1.5 eV too small. Those tests were all without HSE06."}, "notes": ["The layer's values leave out spin–orbit coupling.", "The layer was relaxed with about 14 Å of vacuum between its images, keeping its symmetry, and wasn't tested for distortions or unstable vibrations. Its cell is converged to about 0.3% by its stress, with any steps made between relaxations in fixed cells.", "The space group and the ground state are the bulk crystal's, as are the sizes of the errors in the later notes, though their warnings about the method hold for the layer too.", "The remaining notes are on the crystal's structure and ground state.", "In our tests on compounds of Rh, Ir, Pd, Pt or Au with oxygen or a halogen, the gap in r²SCAN+rVV10 was typically 30 to 50% narrower than HSE06's, which may itself be too wide."], "caution": "Some of these results are doubtful; see the notes after them.", "values": {"exfoliation_energy_meV_per_Å2": 21.7, "exfoliation_energy_meV_per_atom": 91, "layer_band_gap_eV": 1.51, "layer_gap_is_direct": true, "layer_valence_top_at": "Γ", "layer_conduction_bottom_at": "Γ", "layer_band_gap_hse06_eV": 2.63, "layer_ionisation_energy_eV": 6.79, "layer_electron_affinity_eV": 5.29, "layer_magnetic_order": "none", "layer_thickness_between_outermost_nuclei_Å": 5.39, "layer_strain_when_freed_percent": {"least": 0.7, "greatest": 1.2}, "layer_spacing_in_the_crystal_Å": 5.78, "shortest_contact_between_layers_Å": 3.21}, "structure": {"free_layer": {"layer_group_in_its_standard_setting": "p2_1/b11", "cell": {"a": 6.368, "b": 8.086, "gamma": 90.0}, "columns": ["element", "x", "y", "height_Å"], "atoms": [["Pd", 0.0481, 0.3652, -1.399], ["Pd", 0.5481, 0.1348, -1.399], ["Pd", 0.4519, 0.8652, 1.399], ["Pd", 0.9519, 0.6348, 1.399], ["Br", 0.242, 0.5708, -0.107], ["Br", 0.742, 0.9292, -0.107], ["Br", 0.258, 0.0708, 0.107], ["Br", 0.758, 0.4292, 0.107], ["Cl", 0.3442, 0.3134, -2.694], ["Cl", 0.8442, 0.1866, -2.694], ["Cl", 0.1558, 0.8134, 2.694], ["Cl", 0.6558, 0.6866, 2.694]], "relaxed_in": "r²SCAN+rVV10"}, "bulk_crystal": {"cell": {"a": 5.945, "b": 7.991, "c": 6.322, "beta": 103.33}, "sites": [["Pd", "4e", 0.248, 0.1304, -0.0008], ["Br", "4e", 0.0143, 0.5779, 0.2617], ["Cl", "4e", 0.4679, 0.178, 0.7426]], "relaxed_in": "r²SCAN+rVV10", "starting_structure": "a calculated one, made by putting other elements into a structure from the Materials Project or the Crystallography Open Database and relaxing it with the learned potential PET-OMat"}}, "ground_state": {"method": "r²SCAN+rVV10", "program": "dft", "energy_above_hull_meV_per_atom": 13, "magnetic_order": "none"}, "notes_on_the_results": {"notes": ["Where the edges lie is less sure than the gap, since other valleys may come close.", "In HSE06, by the DFT code, at the same positions and without spin–orbit coupling, the layer's gap is 2.63 eV, direct or nearly so. The crystal's gap in HSE06 is 2.25 eV.", "The shortest contact between the crystal's layers is Pd–Cl, which may be partly a chemical bond, unlike those in the van der Waals crystals of our tests.", "The remaining notes are on the crystal's structure and ground state.", "The crystal's relaxation moved far from the starting structure."]}, "run_times": {"this_property": ["r²SCAN+rVV10 single point, 8 runs (12 atoms): from 7 s (60 k-points) to 12 s (12 k-points, cell with vacuum) on 4 vCPUs (AMD EPYC), summing to 74 s.", "r²SCAN+rVV10 single point (12 atoms, 60 k-points): 8 s on 16 vCPUs (Intel Xeon).", "r²SCAN+rVV10 relaxation in a fixed cell, 4 runs (12 atoms, 12 k-points, cell with vacuum): from 7 s to 17 s (both of those: 5 steps) on 16 vCPUs, summing to 40 s.", "r²SCAN+rVV10 single point with band energies, 2 runs (12 atoms, 12 k-points, cell with vacuum): 10 s (bands at 40 k-points) and 10 s (bands at 25 k-points) on 16 vCPUs (AMD EPYC).", "HSE06 single point with band energies (12 atoms, 8 k-points, bands at 6 k-points, cell with vacuum): 22 s on 32 vCPUs (AMD EPYC).", "HSE06 single point with band energies (12 atoms, 60 k-points, bands at 7 k-points): 16 s on 16 vCPUs (AMD EPYC).", "Together these used 39 vCPU-minutes."]}}